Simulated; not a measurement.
{"formula": "K2Na3InO4", "space_group": "Pnnm", "property": "relaxed structure and formation energy", "method": {"name": "r²SCAN", "program": "dft", "known_error": "On oxides and halides in our tests, it missed measured formation enthalpies by 0.07 eV per atom and volumes by 1% on average. Its competing phases and elements may have used any of our builds. Put on one zero, their energies agreed within 0.13 meV per atom in nine of ten, but about one magnetic run in fifty ended in another state."}, "notes": ["A learned potential took the relaxation's first steps, and DFT finished it. No distortion of lower symmetry was looked for, except any that an order of spins or orbitals brings, so the crystal may be unstable against one.", "The hull is built from a list of measured and predicted phases of these elements, in the same method. Most of those were relaxed by a learned potential and then loosely by DFT, which in a few left the potential's cell as it was.", "A label such as K1 counts that element's sites, in the structure's order.", "The formation energy is relative to bcc K, bcc Na, tetragonal In and O₂ molecules.", "Our list of phases has no other structure of this formula, so none was compared.", "The gap in r²SCAN is typically 20 to 30% too narrow, by our tests."], "structure": {"cell": {"a": 9.212, "b": 9.504, "c": 7.533}, "sites": [["K", "4e", 0, 0, 0.2438], ["K", "4g", 0.2667, 0.2637, 0], ["Na", "4g", 0.2629, 0.925, 0], ["Na", "8h", 0.0175, 0.3495, 0.2487], ["In", "4g", 0.2274, 0.6284, 0], ["O", "4g", 0.0578, 0.778, 0], ["O", "4g", 0.4314, 0.7234, 0], ["O", "8h", 0.1994, 0.5164, 0.2327]], "relaxed_in": "r²SCAN", "before_relaxation": {"source": "a measured one from the Crystallography Open Database", "space_group": "Pnnm", "cell": {"a": 9.276, "b": 9.555, "c": 7.534}, "sites": [["K", "4e", 0, 0, 0.2452], ["K", "4g", 0.2685, 0.2643, 0], ["Na", "4g", 0.2622, 0.9275, 0], ["Na", "8h", 0.0187, 0.349, 0.2485], ["In", "4g", 0.2269, 0.6296, 0], ["O", "4g", 0.06, 0.778, 0], ["O", "4g", 0.4293, 0.7224, 0], ["O", "8h", 0.2004, 0.5186, 0.2316]]}}, "values": {"formation_energy_eV_per_atom": -1.55, "energy_above_hull_meV_per_atom": 0, "cohesive_energy_eV_per_atom": 3.42, "band_gap_eV": 2.59, "gap_is_direct": true, "least_direct_gap_eV": 2.59, "density_g_per_cm3": 3.28, "volume_Å3_per_atom": 16.49, "magnetic_order": "none", "dimensions_of_bonding": 3, "is_polar": false, "nearest_neighbours_Å": {"In–O": 2.07, "Na–O": 2.22, "K–O": 2.78}, "neighbours": {"K1": "6 O (2 at 2.78, 2 at 2.85 and 2 at 2.94 Å)", "K2": "6 O at 2.78 to 3.11 Å and 2 Na at 3.07 Å [KO₆ octahedron, uneven bonds, angles 70 to 104°]", "Na1 and Na2": "4 O at 2.22 to 2.47 Å [NaO₄, with angles of 89 to 130°]", "In": "4 O (2 at 2.07, 1 at 2.08 and 1 at 2.11 Å) [InO₄ tetrahedron, angles 105 to 116°]", "O1, O2 and O3": "1 In at 2.07 to 2.11 Å, 3 Na at 2.22 to 2.47 Å and 3 K at 2.78 to 3.11 Å"}, "shortest_distances_of_other_pairs_Å": {"Na–In": 2.84, "Na–Na": 2.86, "K–In": 3.39, "K–K": 3.66}, "lowest_mixture_of_other_formulas": [{"formula": "K3Na2InO4", "space_group": "P2_1/c", "share_of_atoms": 0.667, "formation_energy_eV_per_atom": -1.528, "structure_is_from": "the Materials Project"}, {"formula": "Na5InO4", "space_group": "Pbca", "share_of_atoms": 0.333, "formation_energy_eV_per_atom": -1.567, "structure_is_from": "the Materials Project"}], "energy_above_that_mixture_meV_per_atom": -9}, "measured": ["Measured at an unlisted temperature: a = 9.276 Å, b = 9.555 Å and c = 7.534 Å (Hoppe and Glaum, Zeitschrift für anorganische und allgemeine Chemie 557, 31, 1988; COD 1538286). The relaxed volume is 1.2% smaller. In the measured cell, the relaxed fractional coordinates put every atom within 0.03 Å of its measured place.", "Measured: volume 16.69 Å³/atom (diffraction)."], "notes_on_the_results": {"notes": ["Through its 4 O, each Na shares edges with 2 Na and 1 In, and corners with 4 Na (Na–O–Na 107 to 123°) and 2 In. Through its 4 O, In shares edges with 3 Na, and corners with 6 Na. That count leaves out K.", "The relaxed crystal is itself among the listed phases, one from the Materials Project, and the Materials Project or the COD lists a sample in its space group.", "No moments survive from a start with parallel spins.", "The band gap is direct, at Γ."]}, "run_times": {"relaxation_and_ground_state": ["The learned potential PET-MAD, first guess at the structure, which DFT may not use (40 atoms): 10 s on 4 vCPUs (AMD EPYC).", "r²SCAN single point, 2 runs (40 atoms): 14 s (3×3×3 k-mesh, spin-polarised) and 18 s (72 k-points) on 16 vCPUs (AMD EPYC).", "r²SCAN relaxation (40 atoms, 3×3×3 k-mesh, 5 steps): 18 s on 16 vCPUs (AMD EPYC).", "r²SCAN single point with band energies, 2 runs (40 atoms, 3×3×3 k-mesh): 12 s (bands at 4 k-points) and 18 s (bands at 42 k-points) on 16 vCPUs (AMD EPYC).", "Together these used 22 vCPU-minutes."]}}